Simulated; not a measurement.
{"film": "amorphous In–Ga–Zn oxide (In:Ga:Zn = 2:1:1)", "defect": "an oxygen vacancy", "method": "Plane-wave PAW DFT in VASP 6.6.1, with the potentials In_d, Ga_d_GW, Zn, O and H, at 450 eV, in a periodic amorphous cell of about 72 metal atoms, made self-consistent at the one k-point (¼, ¼, ¼). Each run begins with a rough one in PBEsol, which in a charged cell gives a BRMIX warning, as it starts from neutral atoms. Every run is a single point at a structure that r²SCAN relaxed in our DFT code, in a cell that a learned potential had quenched. A defect's structure is a minimum from a search about one site. It needn't be the lowest there, nor its charge the stable one. The cell has one defect for about 100 O, and a uniform background cancels any charge. Its O are matched to the perfect film's by the least movement, which also names any vacant site, and a distance from the defect is from the nearest of that site and its H. r²SCAN and LAK are meta-GGAs, and HSE06 is a screened hybrid. A quadrupole coupling, as NMR sees it, is C_Q = eQV_zz/h, where V_zz is the largest principal value in size of the electric field gradient at the nucleus, with the atoms at rest and no spin. η is that tensor's asymmetry, from 0 to 1, and near 1 the sign of C_Q means little. Q is 2.85783 for ²H, −25.58 for ¹⁷O, 772 for ¹¹⁵In, 107 for ⁷¹Ga and 122 for ⁶⁷Zn, in mb (Pyykkö, Mol. Phys. 116, 1328, 2018), the last good to 8%. The cores are frozen, so their polarisation is left out. The atoms described are any H, any hydroxyl's O, the nearest metal to any H on metal and, where electrons are trapped, the nearby metal or pair of metals whose spheres gain most s electrons in r²SCAN. Beside an H, those must also match the metals that hold the electrons in our DFT code. If that leaves no O or no metal, the most changed one is added, which is that within 4 Å whose 1s level the defect moves most, up or down. In, Ga and Zn count as bonded to O within 2.65, 2.35 and 2.5 Å, and to H within 2.45, 2.2 and 2.25, and H to O within 1.3.", "film's_making": "The film is modelled by 8 cubic, periodic and stoichiometric cells of 171 atoms, with no surface and no hydrogen of their own. A learned potential cooled each from a melt, at 10 K/ps from 1,900 to 700 K, at no pressure. r²SCAN relaxed the cells to zero pressure, though a cube keeps a shear stress of about 1 GPa, and aged them: it put a vacancy (neutral, and +2) or a proton at each O, or a hydride beside each metal atom, relaxed, undid that and relaxed again, and kept any form that was over 0.04 eV lower with no O–O or metal–metal bond. A wider search can still find lower ones. A sputtered or ALD film isn't made so, and its structure may differ.", "known_errors": "Against PySCF's r²SCAN with all electrons in 11 small molecules, the gradients at In, Ga and Zn were on average 10 to 12% too small with the usual potentials, and 2 to 4% with semicore ones, which free the next s and p shells. With either they were about 4% too small at O, and 3% too large at H. In four cells of amorphous InGaZnO₄, semicore potentials raised In's by 10%, Ga's by 9% and Zn's by 4%. No value here is corrected for that. In five defects' cells with the usual potentials, a cutoff of 600 eV or four k-points moved an element's in r²SCAN by under 1% on average. No larger cell was tried, and no second code has repeated a film.", "lab_check": "Against seven measured couplings of Zn, Ga and O in crystalline oxides and hydroxides, r²SCAN's median miss was 20%, which misses our bar of 15%, LAK's 20% and HSE06's 18%. r²SCAN's were 20 to 26% too small at three Ga, 43% at the one Zn, and up to 17% too large at three O. With semicore potentials, which we tried afterwards, its median miss was 18%. We found none at In or H, or in a film.", "series": "Quadrupole couplings: oxygen vacancies in amorphous In–Ga–Zn oxide (In:Ga:Zn = 2:1:1)", "cell": {"name": "cell 3, site 140", "atoms_with_no_defect": "In36 Ga18 Zn18 O99", "side_Å": 13.0, "film's_density_g/cm³": 6.1}, "charge": "0", "metals_about_the_vacant_site_in_the_perfect_film": "GaZn2", "atoms_within_4_Å_of_the_defect_or_described_below,_by_their_numbers_in_this_cell,_xyz_in_Å": "the vacant site: 0.00 0.00 0.00; Zn 67: 0.64 1.49 -0.07; Ga 38: -0.66 -0.09 -1.48; O 143: 2.56 0.98 -0.06; Zn 57: 2.58 -0.91 0.37; O 129: -2.39 -1.10 -1.21; O 155: 1.36 -2.10 1.49; O 132: -0.01 -1.57 -2.55; Zn 60: 0.00 -1.29 2.71; O 79: -1.31 -2.29 1.67; O 152: 0.69 2.61 1.64; O 99: -1.40 1.17 -2.71; Zn 55: -2.84 -1.61 0.69; O 108: 0.28 3.19 -1.04; O 109: -0.47 0.47 3.39; Ga 45: 0.25 -3.43 0.71; Ga 39: -1.25 2.90 -1.99; In 21: 1.48 1.27 3.21; Zn 54: -1.55 -2.77 -2.07; O 167: -2.26 2.53 1.83; O 131: 3.19 -2.15 -0.98", "nuclei": [{"nucleus": "¹⁷O of atom 79", "is": "the most changed O within 4 Å", "neighbours_(and_how_many_O_each_metal_has)": "Zn at 1.93 Å (4 O), Zn at 1.95 Å (4 O), In at 2.14 Å (6 O), Ga at 2.16 Å (5 O)", "from_the_defect_Å": 3.12, "in_the_perfect_film": "Zn at 1.88 Å (4 O), Zn at 1.89 Å (4 O), In at 2.09 Å (6 O)", "moved_from_there_Å": 0.32, "in_the_perfect_film_in_r²SCAN": {"C_Q_MHz": 4.09, "η": 0.7}, "C_Q_MHz": {"r²SCAN": 1.81, "LAK": 1.71, "HSE06": 1.91}, "η": {"r²SCAN": 0.84, "LAK": 0.84, "HSE06": 0.84}}, {"nucleus": "⁷¹Ga of atom 38", "is": "a metal with a share of the trapped electrons", "neighbours": "O at 1.91, 1.94 and 2.02 Å; nearest metal Zn at 2.48 Å", "from_the_defect_Å": 1.62, "in_the_perfect_film": "O at 1.81, 1.83, 1.88 and 1.94 Å; nearest metal Zn at 2.76 Å", "moved_from_there_Å": 0.24, "s_electrons_gained_in_r²SCAN": 0.14, "in_the_perfect_film_in_r²SCAN": {"C_Q_MHz": 19.7, "η": 0.54}, "C_Q_MHz": {"r²SCAN": -25.0, "LAK": -26.3, "HSE06": -26.5}, "η": {"r²SCAN": 0.87, "LAK": 0.82, "HSE06": 0.84}}], "other_atoms_within_4_Å": {"columns": "the atom (and its neighbours), its distance from the defect in Å, C_Q in MHz in the perfect film in r²SCAN, the same here in r²SCAN, LAK and HSE06, and η here in r²SCAN", "rows": ["Zn 67 (3 O, was 4 O) 1.62 -17.2 16.2 16.8 17.2 0.22", "O 143 (GaZn2, was GaZn3) 2.74 4.35 4.48 4.22 4.62 0.86", "Zn 57 (4 O) 2.76 -19.6 19.8 20.3 20.3 0.75", "O 129 (Ga2Zn2) 2.90 -2.09 -2.36 -2.24 -2.47 0.81", "O 155 (InGaZn2) 2.91 2.90 1.86 1.81 1.91 0.66", "O 132 (InGaZn2) 3.00 -2.48 1.93 1.80 2.07 0.63", "Zn 60 (4 O) 3.00 20.1 -20.0 -20.3 -20.8 0.74", "O 152 (In3Zn) 3.16 4.27 4.04 3.79 4.25 0.41", "O 99 (InGa2) 3.27 5.69 5.19 4.80 5.42 0.14", "Zn 55 (4 O) 3.34 -11.4 9.3 9.5 9.7 0.83", "O 108 (InGaZn) 3.36 -3.55 -3.48 -3.24 -3.76 0.57", "O 109 (In3Zn, was In2Zn) 3.45 2.13 -1.42 -1.30 -1.53 0.71", "Ga 45 (5 O, was 4 O) 3.51 -10.0 12.4 12.5 13.0 0.97", "Ga 39 (4 O) 3.74 8.2 -7.4 -7.6 -7.9 0.58", "In 21 (5 O) 3.75 292 287 284 303 0.66", "Zn 54 (4 O) 3.79 20.9 20.4 20.8 20.8 0.50", "O 167 (In2Ga) 3.85 4.91 5.06 4.66 5.31 0.76", "O 131 (In2Zn2) 3.97 2.20 1.72 1.67 1.73 0.31"]}, "run_times": ["r²SCAN ground state, with core levels and field gradients, in VASP, 2 runs (170 to 171 atoms): 584 to 623 s each on 16 vCPUs (Intel Xeon).", "LAK ground state, with core levels and field gradients, in VASP (170 atoms): 836 s on 16 vCPUs (AMD EPYC).", "HSE06 ground state, with core levels and field gradients, in VASP (170 atoms): 2,915 s on 16 vCPUs (AMD EPYC)."]}